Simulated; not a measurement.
{"formula": "Hf4TiRu5", "space_group": "P4/mmm", "property": "electric field gradients and quadrupole couplings", "method": {"name": "r²SCAN", "program": "dft", "known_error": "In our tests on 74 crystals, 83 quadrupole couplings of various elements lay typically 10% from the measured ones, and within 25% four times in five, though small ones can be far off."}, "notes": ["The gradients are for atoms at rest. Vzz is the tensor's principal value of largest size. A coupling is the size of eQVzz/h, for the isotope's tabulated quadrupole moment Q (Stone, IAEA, INDC(NDS)-0833, 2021). A site's number counts its element's sites in the structure's order.", "Spin–orbit coupling is left out, which can move the gradients at and beside Hf. In our tests it moved some heavy elements' by next to nothing, and Bi's in Bi₂Se₃ by over half."], "caution": "Some of these results are doubtful; see the notes after them.", "structure": {"cell": {"a": 3.2, "c": 16.004}, "sites": [["Hf", "2g", 0, 0, 0.1952], ["Hf", "2g", 0, 0, 0.3983], ["Ti", "1a", 0, 0, 0], ["Ru", "1d", 0.5, 0.5, 0.5], ["Ru", "2h", 0.5, 0.5, 0.0937], ["Ru", "2h", 0.5, 0.5, 0.297]], "relaxed_in": "r²SCAN", "starting_structure": "a calculated one from the Alexandria database"}, "values": {"sites": {"Hf1": {"Vzz_1e21_V_per_m2": null}, "Hf2": {"Vzz_1e21_V_per_m2": null}, "Ti": {"Vzz_1e21_V_per_m2": -0.55, "asymmetry": 0.0, "Vzz_axis": "along c", "isotope": "49Ti", "quadrupole_coupling_size_MHz": 3.27, "highest_NQR_line_MHz": 0.7}, "Ru1": {"Vzz_1e21_V_per_m2": 1.7, "asymmetry": 0.0, "isotope": "101Ru", "quadrupole_coupling_size_MHz": 18.9, "highest_NQR_line_MHz": 5.66}, "Ru2": {"Vzz_1e21_V_per_m2": -2.05, "asymmetry": 0.0, "isotope": "101Ru", "quadrupole_coupling_size_MHz": 22.8, "highest_NQR_line_MHz": 6.84}, "Ru3": {"Vzz_1e21_V_per_m2": 1.61, "asymmetry": 0.0, "isotope": "101Ru", "quadrupole_coupling_size_MHz": 17.9, "highest_NQR_line_MHz": 5.38}}}, "ground_state": {"method": "r²SCAN", "program": "dft", "energy_above_hull_meV_per_atom": 19, "magnetic_order": "none"}, "notes_on_the_results": {"notes": ["In 10²¹ V/m², Vzz comes out as +0.22 (asymmetry 0.00) at Hf1 and −0.09 (asymmetry 0.00) at Hf2. That isn't given as a value, since it changes much with the k-points.", "At Ru1, Ru2 and Ru3, a coarser mesh of k-points may change the gradient by up to a quarter, or by 0.04 × 10²¹ V/m² where it is small."]}, "run_times": {"this_property": ["r²SCAN single point with electric field gradients (10 atoms, 2,400 k-points): 24 s on 16 vCPUs (AMD EPYC).", "r²SCAN single point with electric field gradients (10 atoms, 1,176 k-points): 42 s on 4 vCPUs (AMD EPYC).", "Together these used 9.2 vCPU-minutes."]}}